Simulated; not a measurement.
{"formula": "Y5Ge1.5Si1.5", "space_group": "P6_3/mcm", "property": "random alloy", "of": {"alloy": "Y5(Ge1-xSix)3", "x": 0.5}, "method": {"name": "r²SCAN on a special quasirandom cell of 64 atoms, at 0 K and without the entropy of mixing", "program": "The DFT code, and icet 4.0 for the arrangement", "known_error": "We have no test on such alloys, and in our tests on eight alloys of two metals, the mixing energy missed the measured or fitted one by 17 meV per atom on average, and by 48 in Cu–Au."}, "notes": ["Neither end member was found to have moments, and the cell was calculated without spin.", "The formation energy is relative to hcp Y (ferromagnetic in r²SCAN, unlike the real metal; the moments lower that metal by about 40 meV per Y atom), diamond Ge and diamond Si."], "caution": "Some of these results are doubtful; see the notes after them.", "structure": {"cell": {"a": 8.475, "c": 6.422}, "sites": [["Y", "4d", "1/3", "2/3", 0], ["Y", "6g", 0.2432, 0, 0.25], [{"Ge": 0.5, "Si": 0.5}, "6g", 0.6066, 0, 0.25]], "relaxed_in": "r²SCAN", "starting_structure": "one between the relaxed Y5Ge3 and Y5Si3, both begun in the structure of Y5Ge3, which is a calculated one from the Materials Project"}, "values": {"mixing_energy_meV_per_atom": -0.3, "interaction_parameter_eV_per_shared_site": -0.003, "formation_energy_eV_per_atom": -0.856, "density_g_per_cm3": 4.95, "volume_Å3_per_atom": 24.97, "volume_above_vegards_law_percent": 0.0}, "ground_state": {"method": "r²SCAN", "program": "dft", "energy_above_hull_meV_per_atom": 0}, "notes_on_the_results": {"notes": ["The mixing energy takes the end members on the cell's own k-points, and would be −0.2 meV per atom with them on their usual meshes. In our tests on small cells of metals, the k-points left errors of up to 4 meV per atom in the mixing energy.", "The structure is the supercell's average, in Y5Ge3's symmetry, and the atoms lie up to 0.03 Å from its sites. A learned potential took the relaxation's first steps, and DFT finished it.", "Another structure of this formula, one from the Materials Project in space group P-62m, is level with the crystal, and has nearly the same volume."]}, "run_times": {"this_property": ["r²SCAN single point, 11 runs: from 9 s (16 atoms, 150 k-points, light settings) to 6.8 min (32 atoms, 75 k-points, spin-polarised, light settings) on 4 vCPUs, summing to 13 min.", "r²SCAN relaxation (16 atoms, 150 k-points, 4 steps): 14 s on 4 vCPUs (AMD EPYC 9R45).", "r²SCAN single point with band energies (16 atoms, 150 k-points, bands at 68 k-points): 26 s on 4 vCPUs (Intel Xeon 6975P-C).", "The learned potential PET-MAD, first guess at the structure, which DFT may not use (16 atoms): 8 s on 4 vCPUs (AMD EPYC).", "r²SCAN single point, 3 runs (16 atoms): from 25 s (150 k-points, light settings) to 47 s (288 k-points) on 4 vCPUs (Intel Xeon), summing to 1.9 min.", "r²SCAN single point, 11 runs: from 9 s (16 atoms, 150 k-points, spin-polarised, light settings) to 4.4 min (64 atoms, 72 k-points) on 16 vCPUs, summing to 8.6 min.", "r²SCAN relaxation, 2 runs (4 steps): 14 s (16 atoms, 150 k-points) and 5.0 min (64 atoms, 32 k-points) on 16 vCPUs (Intel Xeon).", "r²SCAN single point with band energies (16 atoms, 150 k-points, bands at 78 k-points): 19 s on 16 vCPUs (Intel Xeon).", "The learned potential PET-MAD, relaxations of the shaken end members, with the choice of their supercell (64 atoms): 18 s on 4 vCPUs (AMD EPYC).", "icet and the learned potential PET-MAD, search for a special quasirandom structure, and its relaxation to start DFT from (64 atoms): 17 s on 4 vCPUs (AMD EPYC).", "Together these used 4.8 vCPU-hours.", "Its runs, timed or not, include those on its pure end members."]}}